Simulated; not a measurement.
{"material": "amorphous SiO₂/largely crystalline HfO₂ with an oxide layer of 50% Lu and 50% Yb", "family": "dipole layers between amorphous silica and largely crystalline hafnia", "design": {"dopant": "Lu", "codopant": "Yb", "share": 50}, "added_cations_1e14_per_cm2": {"Lu": 3.63, "Yb": 3.63}, "method": "Learned potentials made this structure. NEP89 quenched the two films, and PET-MAD relaxed them, and then, with every mass set to 25 u, melted the middle of the stack at 5000 K, held it at 3200 K for 4.5 ps, cooled it to 1400 K in 9 ps and then to 100 K, and relaxed it. r²SCAN in VASP at 420 eV (PAW, Γ point, dipole correction) then relaxed it for up to 12 steps, towards 0.12 eV/Å. Atoms tagged 0 stayed where the potentials put them, and those tagged 2 moved as one body. A threshold shift is the vacuum step of a blank, which is the same stack with a layer of HfO₂, less this stack's. The learned potential is poor for open 4f shells, so it melted Lu in place of Yb, and only the DFT relaxation tells the two apart. There Yb is trivalent, with its 4f electrons held in the core, so their levels are left out of the gap. Our DFT code has no PAW file of Eu, Gd or Yb with 4f in the core, so VASP calculated these cells. The undoped ones are our DFT code's.", "check_against_measurements": "This method missed its check: for six elements, differences between mean shifts were 0.32 V off, where 0.25 was allowed and predicting no change gives 0.44. That supports a large change's direction, and not its size. The other quantities are unchecked. No measured shift was compared for Lu. No measured shift was compared for Yb.", "limits": "There is no silicon channel, gate metal or fixed charge, and the layer was put at the interface by hand. The potentials have no explicit long-range electrostatics. PET-MAD's energies favour large dipoles more than r²SCAN's do, so it probably exaggerates differences between layers. The slab's free faces can set its gap. The melt's height is fixed by an assumed volume for each oxide, which the added thickness mostly repeats.", "note": "This is one small glass. Its step scatters from glass to glass by 0.6 to 1.2 V, depending on the layer, so only the mean of many is a prediction. A state's shares are of its weight inside VASP's PAW spheres, and another division would give other shares.", "zero_of_the_shifts": "The blank only adds HfO₂ to HfO₂, which should shift nothing, yet its vacuum step lies 0.26 ± 0.05 V from that of the stack with no layer, for an unknown cause. So the zero of these shifts is unsure by about that much, and those from the blank were mostly more negative than the measured ones.", "threshold_shift_of_all_cells_V": {"mean": -0.288, "standard_error": 0.083, "cells": 128, "mean_from_the_stack_with_no_layer": -0.023}, "r2SCAN": {"vacuum_step_hafnia_less_silica_eV": -0.219, "slab_gap_eV": 4.018, "highest_filled_state_shares": {"O": 0.91, "Si": 0.0, "Hf": 0.07, "Yb": 0.01, "Lu": 0.0}, "lowest_empty_state_shares": {"O": 0.47, "Si": 0.2, "Hf": 0.12, "Yb": 0.09, "Lu": 0.13}, "threshold_shift_V": -1.471, "largest_force_left_eV_per_angstrom": 0.291, "dopants": {"Lu": {"effective_coordination_number": 4.53, "oxygen_bond_angstrom": 2.135, "share_of_its_oxygens_on_Si": 0.33, "share_of_its_oxygens_on_Hf": 0.53}, "Yb": {"effective_coordination_number": 4.9, "oxygen_bond_angstrom": 2.176, "share_of_its_oxygens_on_Si": 0.44, "share_of_its_oxygens_on_Hf": 0.61}}, "Si_O_Si_bridges": 41, "oxygens_on_one_Si": 14, "O_O_bonds": 0}, "structure_from_the_learned_potentials": {"cell_angstrom": [10.5, 10.5, 29.0], "elements": "O O O O O O O O O Si O O Si Si O Si Si Si O O O O O O O Si O O O O O Si O O O O O O O O O O Si Si Si O Si O O O Si O O O Si Si O O Si Si Si O Si O Si Si O O Si O Si Si O Hf O O O O O O O Hf Hf O O O Hf Hf O Hf O O O Hf Hf O Hf O O O Hf O O O O O O Hf O O O O Hf O O Hf O Hf Hf O O O O Hf O Hf O O O O O Hf O Hf Hf O Hf Hf O Hf O Hf O O O Yb O Lu O Yb Lu O Lu O O O O O O O Lu Yb Yb O", "tags": "10010001001010111010110111011000110111100011001000000010111011111011000022212112122111212112221111111212121121222111112212211211122222122122212211111111111111111111", "positions_angstrom": [[2.818, 2.607, 10.48], [7.977, 2.748, 6.865], [0.426, 9.484, 7.447], [1.942, 1.532, 12.723], [2.584, 2.646, 5.738], [4.185, 0.449, 6.199], [9.515, 9.741, 5.261], [1.622, 5.638, 9.902], [2.039, 4.202, 7.764], [7.746, 1.691, 8.061], [9.988, 1.669, 11.128], [6.371, 1.012, 7.604], [2.817, 1.294, 9.455], [0.568, 9.525, 5.821], [10.188, 0.207, 17.05], [5.447, 5.609, 9.575], [1.417, 5.631, 11.495], [9.56, 9.828, 8.235], [6.256, 9.864, 10.308], [1.297, 8.131, 5.324], [8.553, 6.216, 10.089], [4.403, 0.946, 9.465], [8.597, 4.931, 5.624], [8.218, 7.167, 12.577], [7.195, 1.87, 9.614], [0.05, 9.826, 15.7], [0.085, 3.268, 6.236], [8.131, 4.457, 11.998], [5.922, 7.198, 9.54], [8.351, 9.051, 7.48], [9.152, 0.88, 8.065], [5.559, 10.349, 6.857], [2.806, 9.449, 12.812], [10.347, 5.707, 11.927], [2.138, 6.81, 7.499], [0.296, 9.958, 12.193], [9.797, 9.695, 9.847], [1.701, 0.316, 10.164], [3.937, 3.216, 13.103], [9.245, 4.48, 8.207], [2.243, 1.184, 7.89], [7.773, 6.522, 7.575], [8.707, 5.95, 11.68], [3.417, 8.061, 12.085], [9.147, 3.828, 6.699], [1.614, 5.299, 5.441], [3.429, 0.541, 16.671], [8.038, 7.598, 5.238], [1.598, 0.23, 5.488], [6.657, 4.666, 8.834], [1.607, 3.85, 6.245], [4.051, 5.562, 8.757], [10.165, 6.702, 6.604], [6.602, 9.758, 5.717], [5.899, 0.99, 10.248], [1.216, 6.734, 6.164], [2.196, 0.278, 17.808], [4.592, 7.648, 13.14], [5.326, 8.707, 9.603], [2.69, 1.112, 6.32], [2.743, 2.838, 12.115], [2.288, 6.879, 12.06], [0.171, 0.292, 10.728], [3.984, 8.492, 10.605], [1.582, 10.498, 13.126], [8.066, 5.465, 8.755], [5.245, 5.095, 11.065], [6.134, 2.515, 16.241], [8.619, 6.443, 6.202], [5.19, 9.317, 8.089], [2.451, 5.576, 8.512], [8.099, 9.102, 5.868], [5.676, 3.912, 21.945], [4.207, 7.412, 23.332], [2.911, 2.165, 23.707], [4.675, 7.47, 18.114], [5.353, 9.162, 23.758], [7.096, 2.161, 20.088], [6.35, 8.063, 15.178], [8.206, 3.914, 21.755], [7.078, 0.371, 18.182], [6.793, 5.662, 22.236], [1.542, 2.165, 22.232], [1.832, 2.069, 20.003], [9.396, 5.69, 16.011], [1.902, 5.616, 20.182], [1.543, 9.164, 22.23], [5.436, 6.288, 14.702], [0.104, 2.162, 23.759], [3.218, 0.464, 19.694], [7.177, 7.602, 18.113], [2.912, 9.167, 23.705], [2.91, 5.668, 23.706], [4.206, 0.412, 23.335], [5.913, 2.218, 18.306], [3.874, 10.074, 15.514], [3.058, 3.956, 19.533], [4.351, 5.564, 19.733], [9.246, 9.117, 14.999], [4.618, 0.411, 17.856], [4.508, 3.532, 15.674], [2.956, 7.414, 21.748], [1.834, 9.253, 20.025], [5.351, 5.661, 23.757], [3.206, 2.058, 16.145], [8.161, 5.665, 23.711], [7.022, 10.197, 13.23], [5.797, 9.158, 18.529], [0.426, 3.915, 21.946], [7.06, 9.133, 20.14], [0.427, 7.414, 21.945], [0.105, 9.164, 23.758], [9.457, 7.414, 23.338], [9.63, 1.968, 19.615], [9.596, 3.606, 17.684], [5.852, 5.728, 18.34], [9.569, 5.591, 19.558], [0.704, 8.961, 18.254], [4.205, 3.911, 23.336], [8.207, 0.414, 21.753], [9.622, 9.292, 19.657], [8.163, 2.166, 23.712], [8.208, 7.413, 21.753], [8.593, 3.8, 19.577], [7.05, 5.816, 20.04], [6.794, 2.164, 22.237], [4.367, 9.25, 19.901], [1.011, 8.69, 16.263], [4.359, 2.203, 19.661], [2.956, 0.414, 21.749], [5.678, 0.414, 21.945], [9.459, 0.412, 23.336], [0.428, 0.414, 21.941], [1.542, 5.665, 22.232], [3.186, 7.288, 19.641], [5.353, 2.163, 23.762], [6.794, 9.163, 22.235], [8.399, 0.388, 19.704], [5.68, 7.413, 21.944], [9.456, 3.913, 23.339], [8.162, 9.166, 23.71], [8.532, 7.395, 19.637], [2.954, 3.914, 21.751], [0.104, 5.664, 23.76], [0.921, 0.152, 14.58], [6.011, 3.606, 12.273], [1.648, 4.124, 12.178], [8.663, 9.187, 12.959], [1.797, 7.268, 18.246], [9.866, 3.272, 12.555], [5.33, 9.525, 14.086], [5.674, 1.65, 11.662], [8.151, 3.93, 15.969], [1.754, 3.946, 18.026], [7.112, 3.934, 18.244], [3.897, 5.458, 15.485], [9.698, 7.58, 17.903], [9.132, 3.005, 14.368], [6.595, 5.748, 16.348], [6.04, 4.429, 14.234], [8.263, 7.414, 16.202], [0.298, 5.598, 17.737], [0.614, 2.119, 18.059], [4.593, 3.97, 17.748]]}, "structure_after_r2SCAN": {"cell_angstrom": [10.5, 10.5, 29.0], "elements": "O O O O O O O O O Si O O Si Si O Si Si Si O O O O O O O Si O O O O O Si O O O O O O O O O O Si Si Si O Si O O O Si O O O Si Si O O Si Si Si O Si O Si Si O O Si O Si Si O Hf O O O O O O O Hf Hf O O O Hf Hf O Hf O O O Hf Hf O Hf O O O Hf O O O O O O Hf O O O O Hf O O Hf O Hf Hf O O O O Hf O Hf O O O O O Hf O Hf Hf O Hf Hf O Hf O Hf O O O Yb O Lu O Yb Lu O Lu O O O O O O O Lu Yb Yb O", "tags": "10010001001010111010110111011000110111100011001000000010111011111011000022212112122111212112221111111212121121222111112212211211122222122122212211111111111111111111", "positions_angstrom": [[2.926, 2.646, 10.384], [7.977, 2.748, 6.865], [0.426, 9.484, 7.447], [2.031, 1.631, 12.585], [2.584, 2.646, 5.738], [4.185, 0.449, 6.199], [9.515, 9.741, 5.261], [1.639, 5.693, 9.894], [2.039, 4.202, 7.764], [7.746, 1.691, 8.061], [10.133, 1.718, 10.877], [6.371, 1.012, 7.604], [2.886, 1.29, 9.423], [0.568, 9.525, 5.821], [10.462, 0.095, 16.908], [5.447, 5.595, 9.567], [1.539, 5.696, 11.496], [9.56, 9.828, 8.235], [6.315, 9.797, 10.265], [1.297, 8.131, 5.324], [8.608, 6.232, 10.066], [4.459, 0.914, 9.42], [8.597, 4.931, 5.624], [8.262, 7.011, 12.61], [7.186, 1.858, 9.628], [0.306, 9.818, 15.495], [0.085, 3.268, 6.236], [8.339, 4.334, 11.823], [5.951, 7.166, 9.52], [8.351, 9.051, 7.48], [9.152, 0.88, 8.065], [5.559, 10.349, 6.857], [2.874, 9.509, 12.659], [10.468, 5.754, 11.914], [2.138, 6.81, 7.499], [0.399, 10.041, 12.131], [9.853, 9.67, 9.837], [1.818, 0.275, 10.132], [4.134, 3.215, 12.996], [9.245, 4.48, 8.207], [2.243, 1.184, 7.89], [7.773, 6.522, 7.575], [8.826, 5.872, 11.638], [3.523, 8.129, 12.026], [9.147, 3.828, 6.699], [1.614, 5.299, 5.441], [3.792, 0.517, 16.278], [8.038, 7.598, 5.238], [1.598, 0.23, 5.488], [6.657, 4.666, 8.834], [1.607, 3.85, 6.245], [4.051, 5.562, 8.757], [10.165, 6.702, 6.604], [6.602, 9.758, 5.717], [5.922, 0.904, 10.242], [1.216, 6.734, 6.164], [2.587, 0.212, 17.417], [4.813, 7.762, 12.948], [5.351, 8.669, 9.567], [2.69, 1.112, 6.32], [2.913, 2.897, 12.023], [2.414, 6.923, 12.064], [0.275, 0.296, 10.642], [3.988, 8.494, 10.494], [1.725, 10.594, 13.018], [8.066, 5.465, 8.755], [5.293, 5.041, 11.045], [6.451, 2.457, 15.82], [8.619, 6.443, 6.202], [5.19, 9.317, 8.089], [2.451, 5.576, 8.512], [8.099, 9.102, 5.868], [6.187, 3.816, 21.48], [4.718, 7.317, 22.867], [3.422, 2.07, 23.242], [5.131, 7.373, 17.701], [5.864, 9.066, 23.293], [7.572, 2.059, 19.622], [6.676, 8.114, 14.931], [8.717, 3.818, 21.29], [7.501, 0.287, 17.745], [7.304, 5.566, 21.771], [2.053, 2.069, 21.767], [2.318, 1.995, 19.563], [9.791, 5.6, 15.589], [2.392, 5.532, 19.729], [2.055, 9.068, 21.765], [5.794, 6.311, 14.398], [0.616, 2.066, 23.294], [3.687, 0.374, 19.255], [7.618, 7.486, 17.725], [3.423, 9.071, 23.24], [3.421, 5.572, 23.241], [4.718, 0.316, 22.87], [6.352, 2.107, 17.871], [4.142, 10.107, 15.047], [3.539, 3.889, 19.095], [4.83, 5.494, 19.339], [9.544, 9.078, 14.763], [5.033, 0.317, 17.389], [4.832, 3.54, 15.333], [3.468, 7.318, 21.283], [2.329, 9.142, 19.59], [5.862, 5.566, 23.293], [3.55, 2.053, 15.84], [8.672, 5.569, 23.246], [7.43, 10.205, 12.93], [6.261, 9.064, 18.089], [0.937, 3.819, 21.481], [7.541, 9.059, 19.678], [0.938, 7.319, 21.48], [0.616, 9.068, 23.293], [9.968, 7.318, 22.873], [10.086, 1.897, 19.211], [10.036, 3.53, 17.264], [6.298, 5.638, 17.954], [10.02, 5.489, 19.105], [1.145, 8.825, 17.895], [4.716, 3.816, 22.871], [8.718, 0.318, 21.288], [10.088, 9.153, 19.293], [8.674, 2.07, 23.248], [8.719, 7.317, 21.288], [9.033, 3.708, 19.143], [7.533, 5.681, 19.609], [7.305, 2.068, 21.773], [4.847, 9.182, 19.446], [1.382, 8.715, 15.895], [4.826, 2.096, 19.204], [3.467, 0.318, 21.284], [6.19, 0.318, 21.48], [9.97, 0.317, 22.871], [0.939, 0.318, 21.476], [2.053, 5.57, 21.767], [3.654, 7.202, 19.194], [5.864, 2.067, 23.297], [7.306, 9.068, 21.77], [8.894, 0.285, 19.221], [6.192, 7.317, 21.479], [9.968, 3.817, 22.874], [8.673, 9.07, 23.245], [8.996, 7.29, 19.208], [3.465, 3.818, 21.286], [0.615, 5.568, 23.295], [1.098, 0.314, 14.471], [6.239, 3.499, 12.076], [1.84, 4.192, 12.118], [8.938, 9.038, 12.756], [2.242, 7.168, 17.812], [10.143, 3.227, 12.375], [5.729, 9.582, 13.809], [5.643, 1.491, 11.682], [8.529, 3.89, 15.664], [2.207, 3.892, 17.614], [7.548, 3.834, 17.793], [4.28, 5.488, 15.191], [10.134, 7.482, 17.471], [9.436, 2.836, 14.14], [7.023, 5.709, 15.944], [6.307, 4.419, 13.922], [8.648, 7.3, 15.836], [0.733, 5.504, 17.294], [1.082, 2.067, 17.676], [5.02, 3.928, 17.386]]}, "run_times": ["melt and quench of 2 cells with the learned potential PET-MAD, 64 runs (164 atoms): 2,031 to 5,452 s each on 4 vCPUs (AMD EPYC, Intel Xeon).", "r²SCAN relaxation in VASP, 128 runs (164 atoms): 2,058 to 8,592 s each on 16 vCPUs (AMD EPYC, Intel Xeon).", "HSE06 single point in VASP, 4 runs (164 atoms): 1,301 to 2,022 s each on 16 vCPUs (AMD EPYC, Intel Xeon)."]}